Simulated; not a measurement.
{"material": "amorphous SiO₂/largely crystalline HfO₂ with an oxide layer of 75% Y and 25% Ga", "family": "dipole layers between amorphous silica and largely crystalline hafnia", "design": {"dopant": "Ga", "codopant": "Y", "share": 75}, "added_cations_1e14_per_cm2": {"Ga": 1.81, "Y": 5.44}, "method": "Learned potentials made this structure. NEP89 quenched the two films, and PET-MAD relaxed them, and then, with every mass set to 25 u, melted the middle of the stack at 5000 K, held it at 3200 K for 4.5 ps, cooled it to 1400 K in 9 ps and then to 100 K, and relaxed it. r²SCAN at 500 eV (PAW, Γ point, dipole correction) then relaxed it for up to 12 steps, towards 0.12 eV/Å. Atoms tagged 0 stayed where the potentials put them, and those tagged 2 moved as one body. The undoped stacks' and crystalline oxides' values were calculated beforehand in the DFT code, with the same PAW files. A threshold shift is the vacuum step of a blank, which is the same stack with a layer of HfO₂, less this stack's.", "check_against_measurements": "This method missed its check: for six elements, differences between mean shifts were 0.32 V off, where 0.25 was allowed and predicting no change gives 0.44. That supports a large change's direction, and not its size. The other quantities are unchecked. No measured shift was compared for Ga. Measured with Y alone, in other stacks: −0.14 V for 0.1 nm of its oxide, and −0.22 V for 0.7 nm (Zheng et al., IEEE Transactions on Electron Devices, 2022).", "limits": "There is no silicon channel, gate metal or fixed charge, and the layer was put at the interface by hand. The potentials have no explicit long-range electrostatics. PET-MAD's energies favour large dipoles more than r²SCAN's do, so it probably exaggerates differences between layers. The slab's free faces can set its gap. The melt's height is fixed by an assumed volume for each oxide, which the added thickness mostly repeats.", "note": "This is one small glass. Its step scatters from glass to glass by 0.6 to 1.2 V, depending on the layer, so only the mean of many is a prediction. A state's shares are as the DFT code divides it among the atoms, and another division would give other shares.", "zero_of_the_shifts": "The blank only adds HfO₂ to HfO₂, which should shift nothing, yet its vacuum step lies 0.26 ± 0.05 V from that of the stack with no layer, for an unknown cause. So the zero of these shifts is unsure by about that much, and those from the blank were mostly more negative than the measured ones. This layer's mean shift is negative from the blank and positive from the stack with no layer, so the calculation doesn't show which way it moves a threshold.", "threshold_shift_of_all_cells_V": {"mean": -0.229, "standard_error": 0.067, "cells": 128, "mean_from_the_stack_with_no_layer": 0.036}, "r2SCAN": {"vacuum_step_hafnia_less_silica_eV": -0.655, "slab_gap_eV": 3.703, "highest_filled_state_shares": {"Si": 0.0, "O": 0.95, "Hf": 0.02, "Y": 0.01, "Ga": 0.01}, "lowest_empty_state_shares": {"Si": 0.0, "O": 0.4, "Hf": 0.59, "Y": 0.0, "Ga": 0.0}, "threshold_shift_V": -1.186, "largest_force_left_eV_per_angstrom": 0.241, "dopants": {"Ga": {"effective_coordination_number": 4.22, "oxygen_bond_angstrom": 1.877, "share_of_its_oxygens_on_Si": 0.33, "share_of_its_oxygens_on_Hf": 0.56}, "Y": {"effective_coordination_number": 5.33, "oxygen_bond_angstrom": 2.253, "share_of_its_oxygens_on_Si": 0.35, "share_of_its_oxygens_on_Hf": 0.62}}, "Si_O_Si_bridges": 43, "oxygens_on_one_Si": 10, "O_O_bonds": 0}, "structure_from_the_learned_potentials": {"cell_angstrom": [10.5, 10.5, 29.0], "elements": "Si O O O O Si Si O O O Si O Si O O Si Si O Si Si O O O O O O O Si O O Si O O O O O O O Si O Si Si O O Si O Si O O O O Si O O O O Si O O O Si O O Si O O Si O O Si Si Si O O O O Hf O O Hf Hf O O O O O Hf O O O O O Hf O O O Hf O O O O O O Hf O O Hf Hf Hf O O O O O Hf O O Hf Hf Hf O O Hf O O Hf O O O O Hf Hf O O Hf O Hf O Hf Hf O Hf Hf O O O O O Y Y Y O Ga O Y Y O O O O Ga O Y O", "tags": "11111010010010001101010101001101001111001001101010010010000111100101101111211121121112111212112221221111212212122111111222222121212211222212222211111111111111111111", "positions_angstrom": [[5.469, 5.609, 12.133], [5.341, 2.66, 14.417], [2.62, 8.46, 10.651], [8.386, 0.335, 10.267], [7.021, 5.979, 11.869], [1.683, 9.349, 5.852], [9.118, 6.922, 9.544], [3.358, 4.165, 8.448], [4.925, 0.256, 5.61], [8.039, 9.438, 12.489], [9.61, 0.079, 6.037], [5.833, 0.377, 8.077], [4.923, 2.598, 10.905], [0.012, 7.313, 8.729], [5.95, 8.423, 5.28], [5.747, 9.278, 8.347], [7.914, 1.859, 9.902], [8.802, 4.322, 12.873], [7.364, 8.308, 6.125], [4.842, 1.292, 13.738], [2.105, 6.207, 7.696], [1.496, 6.101, 12.874], [8.967, 1.576, 5.859], [9.805, 1.768, 12.962], [4.511, 8.769, 7.401], [5.235, 8.81, 9.829], [7.072, 8.589, 7.708], [4.584, 9.181, 5.807], [8.851, 2.889, 10.705], [1.7, 10.135, 12.427], [1.116, 0.447, 8.157], [5.224, 5.459, 13.727], [8.209, 4.13, 6.549], [3.106, 8.949, 5.129], [8.29, 8.23, 10.051], [2.828, 3.838, 12.903], [6.362, 2.128, 10.3], [5.871, 0.049, 13.728], [8.014, 2.541, 6.781], [8.266, 6.064, 8.449], [8.724, 9.452, 11.032], [0.682, 6.831, 7.324], [0.907, 7.991, 6.246], [10.365, 9.031, 11.195], [7.256, 9.695, 13.956], [1.533, 2.036, 8.142], [9.561, 3.096, 12.138], [8.243, 2.182, 8.353], [1.982, 5.18, 10.44], [2.145, 10.183, 7.164], [6.48, 2.259, 6.373], [1.453, 9.571, 10.953], [10.131, 0.107, 7.594], [10.202, 5.732, 6.668], [4.617, 6.941, 11.682], [7.892, 6.78, 5.955], [8.597, 5.654, 6.899], [3.987, 2.076, 7.182], [8.492, 9.428, 5.717], [9.428, 6.088, 10.915], [1.781, 4.782, 12.033], [3.881, 6.562, 9.304], [5.075, 4.202, 11.316], [5.31, 1.259, 6.814], [0.48, 10.253, 5.158], [3.72, 2.181, 9.849], [3.064, 2.584, 8.38], [1.318, 0.057, 9.701], [6.858, 8.219, 14.542], [2.675, 5.5, 9.015], [4.094, 7.736, 10.369], [8.565, 5.833, 12.315], [0.099, 5.106, 16.318], [3.138, 9.765, 17.003], [1.955, 9.358, 22.057], [7.466, 2.959, 19.851], [5.762, 7.1, 15.793], [8.76, 0.473, 18.119], [8.954, 9.358, 22.056], [4.31, 9.406, 18.469], [5.32, 6.642, 19.786], [3.706, 9.032, 23.87], [3.691, 5.393, 20.267], [0.346, 2.776, 19.512], [0.3, 0.156, 20.014], [1.951, 1.385, 21.856], [10.444, 4.447, 18.179], [0.11, 5.616, 20.169], [5.891, 8.505, 17.198], [5.454, 4.106, 22.056], [7.169, 5.604, 16.246], [8.955, 4.11, 22.059], [7.18, 4.517, 18.047], [3.586, 7.704, 19.279], [3.704, 1.339, 23.81], [0.203, 6.591, 23.82], [3.706, 10.471, 22.339], [7.332, 0.345, 20.241], [7.205, 6.59, 23.815], [1.956, 4.11, 22.054], [8.93, 5.779, 18.245], [5.385, 5.641, 18.056], [3.48, 0.01, 20.048], [5.772, 1.815, 19.689], [0.207, 3.78, 23.869], [6.053, 8.454, 19.67], [5.454, 7.885, 23.446], [0.204, 10.473, 22.34], [9.026, 1.705, 19.684], [7.203, 3.78, 23.871], [3.836, 2.62, 19.878], [0.204, 9.033, 23.869], [8.952, 1.386, 21.859], [2.462, 2.058, 17.762], [2.272, 0.852, 16.223], [8.925, 3.142, 17.62], [0.62, 3.613, 11.88], [7.349, 9.41, 18.444], [10.34, 9.294, 18.313], [8.954, 7.886, 23.446], [8.956, 6.637, 21.862], [3.706, 6.59, 23.818], [5.454, 2.634, 23.445], [5.452, 1.385, 21.859], [0.204, 1.34, 23.812], [1.99, 6.536, 19.729], [7.203, 9.031, 23.87], [8.813, 8.564, 17.122], [5.452, 6.633, 21.862], [1.039, 7.748, 18.44], [8.955, 2.634, 23.445], [1.954, 7.887, 23.449], [8.864, 8.441, 19.593], [5.727, 0.357, 18.311], [0.205, 5.225, 22.346], [5.456, 9.356, 22.053], [3.705, 5.223, 22.344], [7.205, 1.338, 23.816], [2.102, 1.568, 19.739], [7.205, 5.222, 22.344], [1.953, 6.637, 21.865], [1.955, 2.634, 23.441], [7.206, 10.472, 22.342], [3.704, 3.78, 23.869], [1.951, 5.176, 18.229], [4.495, 1.651, 12.16], [8.223, 0.02, 14.924], [5.807, 3.036, 17.976], [0.514, 7.916, 13.266], [1.576, 1.773, 13.102], [9.42, 1.357, 16.007], [3.375, 0.97, 14.43], [4.165, 4.076, 14.316], [7.186, 5.659, 20.091], [3.824, 3.93, 17.976], [9.127, 6.743, 15.894], [3.878, 7.17, 15.626], [0.573, 7.7, 15.302], [9.114, 6.824, 13.467], [0.89, 1.841, 15.114], [8.893, 6.648, 19.938], [0.531, 0.067, 16.91], [2.03, 6.274, 16.126], [3.291, 4.362, 15.866]]}, "structure_after_r2SCAN": {"cell_angstrom": [10.5, 10.5, 29.0], "elements": "Si O O O O Si Si O O O Si O Si O O Si Si O Si Si O O O O O O O Si O O Si O O O O O O O Si O Si Si O O Si O Si O O O O Si O O O O Si O O O Si O O Si O O Si O O Si Si Si O O O O Hf O O Hf Hf O O O O O Hf O O O O O Hf O O O Hf O O O O O O Hf O O Hf Hf Hf O O O O O Hf O O Hf Hf Hf O O Hf O O Hf O O O O Hf Hf O O Hf O Hf O Hf Hf O Hf Hf O O O O O Y Y Y O Ga O Y Y O O O O Ga O Y O", "tags": "11111010010010001101010101001101001111001001101010010010000111100101101111211121121112111212112221221111212212122111111222222121212211222212222211111111111111111111", "positions_angstrom": [[5.572, 5.553, 12.027], [5.606, 2.46, 14.172], [2.649, 8.394, 10.643], [8.434, 0.266, 10.199], [7.109, 5.952, 11.731], [1.683, 9.349, 5.852], [9.14, 6.887, 9.532], [3.358, 4.165, 8.448], [4.925, 0.256, 5.61], [8.155, 9.369, 12.443], [9.61, 0.079, 6.037], [5.833, 0.377, 8.077], [4.984, 2.547, 10.831], [0.012, 7.313, 8.729], [5.95, 8.423, 5.28], [5.747, 9.278, 8.347], [7.973, 1.801, 9.892], [8.835, 4.298, 12.818], [7.364, 8.308, 6.125], [4.966, 1.118, 13.562], [2.105, 6.207, 7.696], [1.638, 5.967, 12.999], [8.967, 1.576, 5.859], [9.836, 1.753, 13.045], [4.511, 8.769, 7.401], [5.25, 8.799, 9.827], [7.072, 8.589, 7.708], [4.584, 9.181, 5.807], [8.944, 2.777, 10.719], [1.708, 10.067, 12.384], [1.116, 0.447, 8.157], [5.38, 5.333, 13.613], [8.209, 4.13, 6.549], [3.106, 8.949, 5.129], [8.292, 8.165, 10.046], [2.976, 3.742, 12.733], [6.426, 2.066, 10.267], [5.893, -0.186, 13.523], [8.014, 2.541, 6.781], [8.266, 6.064, 8.449], [8.78, 9.394, 10.98], [0.682, 6.831, 7.324], [0.907, 7.991, 6.246], [10.414, 8.978, 11.081], [7.299, 9.531, 13.875], [1.533, 2.036, 8.142], [9.614, 3.049, 12.16], [8.243, 2.182, 8.353], [1.984, 5.214, 10.449], [2.145, 10.183, 7.164], [6.48, 2.259, 6.373], [1.489, 9.52, 10.9], [10.131, 0.107, 7.594], [10.202, 5.732, 6.668], [4.679, 6.874, 11.639], [7.892, 6.78, 5.955], [8.597, 5.654, 6.899], [3.987, 2.076, 7.182], [8.492, 9.428, 5.717], [9.522, 6.002, 10.84], [1.865, 4.718, 12.019], [3.911, 6.539, 9.274], [5.167, 4.15, 11.211], [5.31, 1.259, 6.814], [0.48, 10.253, 5.158], [3.747, 2.164, 9.811], [3.064, 2.584, 8.38], [1.383, 0.054, 9.688], [6.956, 8.034, 14.398], [2.675, 5.5, 9.015], [4.138, 7.697, 10.352], [8.638, 5.8, 12.226], [0.207, 4.91, 15.983], [3.187, 9.819, 16.829], [2.171, 9.348, 21.707], [7.637, 2.937, 19.552], [5.846, 6.896, 15.694], [8.954, 0.455, 17.761], [9.17, 9.348, 21.706], [4.481, 9.399, 18.16], [5.54, 6.662, 19.452], [3.922, 9.022, 23.52], [3.916, 5.355, 19.885], [0.526, 2.777, 19.26], [0.51, 0.158, 19.622], [2.167, 1.375, 21.506], [10.668, 4.389, 17.894], [0.326, 5.595, 19.832], [5.997, 8.473, 16.905], [5.67, 4.096, 21.706], [7.385, 5.42, 15.961], [9.171, 4.1, 21.709], [7.387, 4.446, 17.794], [3.801, 7.713, 19.008], [3.92, 1.329, 23.46], [0.419, 6.581, 23.471], [3.922, 10.461, 21.989], [7.532, 0.337, 19.885], [7.421, 6.58, 23.465], [2.172, 4.1, 21.704], [9.164, 5.739, 17.932], [5.601, 5.694, 17.679], [3.727, 0.014, 19.758], [5.944, 1.774, 19.368], [0.423, 3.77, 23.519], [6.27, 8.461, 19.345], [5.67, 7.875, 23.096], [0.42, 10.463, 21.99], [9.205, 1.69, 19.331], [7.419, 3.77, 23.521], [4.013, 2.593, 19.576], [0.42, 9.023, 23.519], [9.168, 1.376, 21.509], [2.526, 2.142, 17.512], [2.377, 0.908, 16.011], [9.103, 3.086, 17.386], [0.67, 3.578, 11.876], [7.52, 9.408, 18.076], [10.504, 9.31, 17.931], [9.17, 7.876, 23.097], [9.172, 6.627, 21.512], [3.922, 6.58, 23.468], [5.67, 2.624, 23.095], [5.668, 1.375, 21.51], [0.42, 1.33, 23.462], [2.196, 6.545, 19.377], [7.419, 9.021, 23.52], [8.959, 8.495, 16.803], [5.668, 6.623, 21.512], [1.204, 7.853, 18.322], [9.171, 2.624, 23.095], [2.17, 7.877, 23.1], [9.046, 8.461, 19.248], [5.903, 0.354, 17.954], [0.421, 5.215, 21.997], [5.672, 9.346, 21.704], [3.921, 5.213, 21.995], [7.421, 1.329, 23.467], [2.279, 1.535, 19.439], [7.421, 5.212, 21.994], [2.169, 6.627, 21.515], [2.171, 2.625, 23.092], [7.422, 10.463, 21.993], [3.92, 3.771, 23.52], [2.106, 5.234, 17.823], [4.544, 1.535, 12.023], [8.172, -0.043, 14.837], [5.953, 3.052, 17.708], [0.652, 7.902, 13.185], [1.72, 1.734, 12.952], [9.528, 1.396, 15.604], [3.493, 0.908, 14.254], [4.43, 3.854, 14.131], [7.4, 5.648, 19.74], [3.988, 3.974, 17.801], [9.253, 6.628, 15.69], [3.969, 6.98, 15.485], [0.73, 7.59, 15.16], [9.248, 6.806, 13.318], [1.095, 2.044, 14.911], [9.125, 6.672, 19.589], [0.618, 0.031, 16.407], [2.144, 5.901, 15.511], [3.495, 4.08, 15.624]]}, "run_times": ["melt and quench of 2 cells with the learned potential PET-MAD, 64 runs (164 atoms): 2,831 to 5,038 s each on 4 vCPUs (AMD EPYC, Intel Xeon).", "r²SCAN relaxation, 128 runs (164 atoms): 103 to 878 s each on 16 vCPUs (AMD EPYC, Intel Xeon).", "HSE06 single point, 4 runs (164 atoms): 434 to 702 s each on 16 vCPUs (AMD EPYC, Intel Xeon)."]}